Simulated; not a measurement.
{"formula": "K2Cu2Cl7", "space_group": "P-1", "property": "band gap", "method": {"name": "HSE06, without phonons or spin–orbit coupling", "program": "dft", "known_error": "We have no test on such magnets, and in our tests on 44 magnetic insulators of 3d metals HSE06 missed the measured gap by 0.7 eV on average."}, "notes": ["Whether the gap is direct is judged in the zone of the magnetic cell, which is twice as large as the crystal's primitive cell and folds its bands.", "HSE06 can hold up moments and open a false gap in a compound of more than divalent copper that is really a metal.", "The remaining notes are on the crystal's structure and ground state.", "r²SCAN+rVV10 can choose the wrong magnetic order, or give one to a crystal that really has none."], "caution": "The crystal's structure or ground state is in some doubt; see the notes after the results.", "structure": {"cell": {"a": 4.074, "b": 8.132, "c": 8.517, "alpha": 111.87, "beta": 89, "gamma": 91.14}, "sites": [["K", "2i", 0.1933, 0.3142, 0.6963], ["Cu", "2i", 0.3314, 0.1828, 0.211], ["Cl", "1a", 0, 0, 0], ["Cl", "2i", 0.3274, 0.3816, 0.0945], ["Cl", "2i", 0.3105, 0.9855, 0.3275], ["Cl", "2i", 0.2611, 0.6719, 0.6122]], "relaxed_in": "r²SCAN+rVV10", "starting_structure": "a calculated one from the Alexandria database"}, "values": {"band_gap_eV": 0.83, "gap_type": "indirect, but nearly direct", "least_direct_gap_eV": 0.84, "sizes_of_the_largest_moments_within_atomic_spheres_μB": {"Cu": 0.43}}, "ground_state": {"method": "r²SCAN+rVV10", "program": "dft", "energy_above_hull_meV_per_atom": 60, "band_gap_eV": 0.4, "magnetic_order": "antiferromagnetic"}, "notes_on_the_results": {"notes": ["The remaining notes are on the crystal's structure and ground state.", "The crystal's relaxation moved far from the starting structure."]}, "run_times": {"this_property": ["HSE06 single point with band energies, 2 runs (22 atoms, 18 k-points, bands at 12 k-points, spin-polarised): 55 to 79 s each on 32 vCPUs.", "PBEsol+U single point, 2 runs (22 atoms, 6 k-points, spin-polarised): 8 s each on 4 vCPUs (Intel Xeon).", "PBEsol+U search for the lowest filling of the orbitals (22 atoms, 6 k-points, spin-polarised, light settings): 14 s on 4 vCPUs (Intel Xeon).", "Together these used 73 vCPU-minutes."]}}